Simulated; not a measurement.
{"material": "amorphous Ge₂₅Sb₂₅Se₅₀", "nominal_atomic_percent": {"Ge": 25.0, "Sb": 25.0, "Se": 50.0}, "how_its_cells_were_made": "A learned potential (a NEP) cooled 6 melts of about 96 atoms (starting temperature 1200 K) at 0.7 K/ps, under 0.3 GPa, and another, PET-MAD, annealed them. VASP, in r²SCAN+rVV10 without spin, then relaxed each glass's atoms and volume at 0 K. The melts were cooled under a load, which was chosen to bring six trial glasses near their measured densities. So fast a quench leaves more disorder than a real glass has, and the composition may really crystallise or unmix.", "cells": 6, "density": {"method": "The volume that VASP's r²SCAN+rVV10 gave after the learned potential's quench.", "known_error": "It was about 4% under the measured density in 32 chalcogenide glasses and films.", "g_per_cm3": 5.08}, "thermal_conductivity": {"method": "Calculated by the harmonic theory of Allen and Feldman, in r²SCAN+rVV10 without spin, by our plane-wave PAW DFT code. That relaxed each cell's atoms again at its volume, to 0.003 eV/Å, and found its force constants by perturbation theory, at 300 eV and Γ. They were interpolated to 4×4×4 wavevectors, with the long-ranged forces of the Born charges. Those forces are left out in cell 3, where the filled and empty levels at that k-point, which may be a defect's, lie within 0.5 eV, and the levels there are smeared by 0.05 eV. A mode's diffusivity sums its couplings to the others by the heat flux, and we gave that sum's delta function a Gaussian's standard deviation of 0.38 to 0.39 meV, which is four spacings of the lower half of the modes. The modes have Bose–Einstein statistics, and the structure is frozen at every temperature. Anharmonicity, the long free paths of sound waves, any electrons' heat and a film's interfaces are left out.", "known_error": "It usually reads low, and it failed its check on changes. For about 35 chalcogenide glasses and films at room temperature, it gave a median of about 0.75 of the measured value, and 0.6 to 1.15 for eight in ten. Most bulk selenides read about 0.7, as did Ge₂Sb₂Te₅, the best-measured film, while one laboratory's films and two Te-rich glasses mostly read high. It followed the changes among bulk Ge–Ga–Se glasses, but among like tellurides it did worse than assuming none. Other temperatures are unchecked, and many such glasses soften or crystallise below 600 K.", "numerical_tests": "In tests on about ten chalcogenide cells, another k-point moved the value at 300 K by up to 4%, and the recommended 500 eV by about 1% at most. Leaving out the Born charges' forces lowered it by 2 to 6%. VASP's force constants, with our own sum, gave 7% more in one cell. Twice the atoms moved GeSe₂'s by −1 ± 3%.", "at_300_k_w_per_m_k": 0.169, "its_standard_error_over_the_cells": 0.003, "by_cell_at_300_k_w_per_m_k": {"1": 0.162, "2": 0.17, "3": 0.161, "4": 0.174, "5": 0.166, "6": 0.178}, "thermal_diffusivity_at_300_k_mm2_per_s": 0.122, "by_temperature_w_per_m_k": {"100 K": 0.153, "150 K": 0.162, "200 K": 0.166, "250 K": 0.168, "300 K": 0.169, "400 K": 0.17, "500 K": 0.17, "600 K": 0.17}}, "minimum_thermal_conductivity": {"method": "Cahill and Pohl's formula, for comparison, with the speeds of sound from Voigt's averages of VASP's r²SCAN+rVV10 elastic constants. For those a learned potential proposed how the ions follow a strain.", "known_error": "It reads high. For about 35 chalcogenides, the value at 300 K was a median 1.3 times the measured one, and 1.1 to 2.1 for eight in ten. Such cells' Young's moduli average about 14% under the measured ones, so the speeds are probably a little low.", "longitudinal_and_transverse_speeds_km_per_s": [2.56, 1.41], "at_300_k_w_per_m_k": 0.31, "at_high_temperature_w_per_m_k": 0.32}, "thermodynamics": {"method": "Our harmonic sums over the same r²SCAN+rVV10 modes of our DFT code, at constant volume.", "known_error": "They weren't checked against measurements. They leave out anharmonicity, expansion, the glass transition and the configurational entropy.", "heat_capacity_j_per_g_k": {"100 K": 0.207, "150 K": 0.242, "200 K": 0.258, "250 K": 0.266, "300 K": 0.271, "400 K": 0.276, "500 K": 0.279, "600 K": 0.28}, "vibrational_entropy_at_300_k_j_per_k_and_mole_of_atoms": 42.4, "zero_point_energy_mev_per_atom": 24.4}, "vibrations": {"method": "Our sums over the same harmonic r²SCAN+rVV10 modes and Allen–Feldman diffusivities of our DFT code, with the cells pooled. A participation ratio is 1 where all atoms share a mode's energy equally.", "known_error": "They weren't checked against measurements. In four cells of various glasses, VASP's wavenumbers agreed within about 5 cm⁻¹ (root mean square). So small a cell describes the lowest band poorly, and overstates a localised mode's participation ratio.", "columns": ["per cent of the modes", "their mean diffusivity in mm²/s", "per cent of the conductivity at 300 K", "their mean participation ratio at Γ", "per cent of the infrared intensity at Γ, by the Born charges of cells 1, 2, 4, 5 and 6"], "by_wavenumber_per_cm": {"0 to 20": [1.7, 0.59, 8.6, 0.31, 0.3], "20 to 40": [8.2, 0.314, 21.8, 0.47, 2.4], "40 to 60": [11.6, 0.233, 22.9, 0.48, 4.3], "60 to 80": [12.4, 0.173, 18.1, 0.48, 5.6], "80 to 100": [11.0, 0.12, 11.0, 0.43, 7.5], "100 to 120": [7.7, 0.079, 5.1, 0.31, 6.8], "120 to 140": [5.2, 0.051, 2.2, 0.22, 7.3], "140 to 160": [6.1, 0.047, 2.4, 0.17, 8.3], "160 to 180": [6.5, 0.039, 2.0, 0.16, 10.2], "180 to 200": [7.0, 0.041, 2.3, 0.17, 13.3], "200 to 220": [6.8, 0.032, 1.7, 0.15, 8.6], "220 to 240": [4.8, 0.017, 0.6, 0.09, 7.2], "240 to 260": [3.7, 0.016, 0.5, 0.07, 6.8], "260 to 280": [4.4, 0.017, 0.6, 0.08, 6.5], "280 to 300": [2.3, 0.008, 0.1, 0.06, 3.4], "300 to 320": [0.6, 0.005, 0.0, 0.04, 1.3], "320 to 340": [0.1, 0.0, 0.0, 0.02, 0.2]}}, "dielectric_response": {"method": "Perturbation theory in r²SCAN+rVV10 by our DFT code, on one shifted k-point, with the ions' part from the harmonic modes at Γ. One soft mode can dominate that part in a cell, so these are medians over cells 1, 2, 4, 5 and 6.", "known_error": "These weren't checked against measurements, and defect levels in a quenched cell's gap can inflate them. In 99 chalcogenide cells the electronic constant was a median 6% above that of a method in VASP, and the static one 9%. In cells 1, 2, 4, 5 and 6, the program warned that the k-points may be too few for this response.", "electronic_dielectric_constant": 12.6, "static_dielectric_constant": 27.4, "mean_born_charges_e": {"Ge": 2.19, "Sb": 1.97, "Se": -2.13}}, "run_times": ["r²SCAN+rVV10 relaxation, perturbation theory with a field and Allen–Feldman sums in our DFT code, 5 runs (96 atoms): 855 to 943 s each on 16 vCPUs (AMD EPYC).", "r²SCAN+rVV10 relaxation, perturbation theory and Allen–Feldman sums in our DFT code (96 atoms): 950 s on 16 vCPUs (AMD EPYC)."]}